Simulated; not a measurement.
{"formula": "La2Ru", "space_group": "P4_2/mnm", "property": "optical response and colour of a metal", "method": {"name": "r²SCAN", "program": "dft", "known_error": "In our tests on 21 metals, its reflectance near 633 nm missed the measured one by 4 percentage points in the median, but by 19 to 28 in copper, TiN and AuAl₂, and in an earlier test by 38 in VN."}, "notes": ["The spectrum is that of independent particles, without local fields or spin–orbit coupling. The free electrons' damping isn't calculated, but taken as 0.1 eV. The transitions between bands are smeared by 0.1 eV, and their lifetimes, which would smooth peaks and dips, are left out.", "A reflectance is a flat surface's at normal incidence, and the colour is that of its mirror reflection in daylight. They and ε are means over polarisations. The film is free-standing and has that mean ε, and the sunlight is AM1.5G. The sphere is far smaller than the wavelength, and a value for a range is a mean over photon energy.", "r²SCAN misplaces the f levels of La, so the transitions from or to them are unreliable.", "The lowest plasmon is taken as the first energy at which ε₁ rises through zero with an ε₂ under 2, or under 5 if that zero is sharp. The strongest peak of energy loss can lie far higher. Over 8 eV ε₁ often grazes zero, so the plasmon can be many eV wide, and another zero could have counted. Its energy hasn't been tested against measurement."], "caution": "The crystal's structure or ground state is in some doubt; see the notes after the results.", "values": {"unscreened_plasma_energy_of_free_electrons_eV": 2.04, "polarisation_of_plasmon_and_onset": "none, as they are those of the mean ε", "lowest_plasmon_eV": 10.32, "interband_onset_eV": null, "reflectance_percent": {"450 nm": 52, "550 nm": 55, "633 nm": 54, "650 nm": 55}, "permittivity_at_633_nm": {"ε1": -0.04, "ε2": 21}, "interband_ε2": {"0.5 eV": 31, "0.75 eV": 43, "1 eV": 35, "1.25 eV": 42, "1.5 eV": 35, "2 eV": 21, "3 eV": 16, "5 eV": 5.6}, "plasmonic_quality_−ε1/ε2_at_633_nm": 0.0, "colour_CIELAB": {"L*": 78, "a*": -1, "b*": 2, "C*": 2}, "sunlight_absorbed_by_an_opaque_piece_percent": 43, "daylight_through_a_10_nm_film_percent": 23, "width_of_hyperbolic_range_eV": 0.0, "absorption_of_a_small_sphere_in_water_um2_per_um3": {"400 to 700 nm": 14, "700 to 1350 nm": 4.1}, "mean_interband_ε2_from_800_to_2500_nm": 39}, "structure": {"cell": {"a": 6.719, "c": 4.264}, "sites": [["La", "4f", 0.3017, 0.3017, 0], ["Ru", "2a", 0, 0, 0]], "relaxed_in": "r²SCAN", "starting_structure": "a calculated one from the Alexandria database"}, "ground_state": {"method": "r²SCAN", "program": "dft", "energy_above_hull_meV_per_atom": 36, "magnetic_order": "none"}, "notes_on_the_results": {"notes": ["The free electrons' plasma energy is 2.04 eV (2.1 across c and 2.0 along c). The mean ε₁ first rises through zero at 0.24 eV, but with an ε₂ of 50 that is too damped to count as a plasmon. The lowest zero that is sharp, or has little loss, is the plasmon at 10.32 eV.", "Up to 8 eV, the mean ε₂ of the transitions between bands has local peaks of 44 at 0.7 eV and 43 at 1.3 eV. It is already over 1 at 0.3 eV, the lowest energy that is looked at, so no onset is given. A clear window, in which it stays under 1 just above the plasmon, is looked for only where the plasmon lies under 5 eV.", "At 633 nm, by axis, ε is −0.89 + 24i across c and 1.6 + 15i along c. Depending on the polarisation, it reflects 57% across c and 47% along c, a contrast of 10 points.", "The absorption of a small sphere of it in water has no strong, clear peak between 0.5 and 5 eV, but rises to 93 μm² per μm³ by 5 eV. The sphere's plasmon needs ε₁ near −3.5 and a small ε₂.", "From 1.84 eV to 3.06 eV, ε₁ is negative for one polarisation and positive for another, and that is the widest of several such stretches. But to count as hyperbolic it has to be larger in size than ε₂ in both, and no such range is 0.05 eV wide. Within that stretch it comes nearest at 2.86 eV, where ε is −3.8 + 15i across c and 3.9 + 15i along c.", "The remaining notes are on the crystal's structure and ground state.", "The crystal's relaxation began in space group Pnnm with 6 atoms in the primitive cell, and ended within 0.03 Å of the higher symmetry of space group P4_2/mnm.", "The crystal lies 36 meV per atom above another structure of this formula, one from OQMD in space group Pnma."]}, "run_times": {"this_property": ["r²SCAN single point with independent-particle optics (6 atoms, 300 k-points, 150-point k-mesh for the optics, 149 bands, k·p interpolation between the k-points): 1.9 min on 4 vCPUs (Intel Xeon)."]}}